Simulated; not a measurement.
{"formula": "ZrHg2In", "space_group": "P4/mmm", "property": "relaxed structure and formation energy", "method": {"name": "r²SCAN", "program": "our DFT code", "known_error": "On alloys and other crystals with few anions or none in our tests, it missed measured formation enthalpies by 0.05 eV per atom and volumes by 1.5% on average. Its competing phases and elements may have used any of our builds. Put on one zero, their energies agreed within 0.13 meV per atom in nine of ten, but about one magnetic run in fifty ended in another state."}, "notes": ["A learned potential took the relaxation's first steps, and DFT finished it. No distortion of lower symmetry was looked for, except any that an order of spins or orbitals brings, so the crystal may be unstable against one.", "The values with spin–orbit coupling rest on a further run, with no atom moved. All the others leave it out. In our tests on six compounds, our DFT code and VASP differed by 0.01 eV per atom on average in the coupling's effect on the formation energy.", "The hull is built from a list of measured and predicted phases of these elements, in the same method. Most of those were relaxed by a learned potential and then loosely by DFT, which in a few left the potential's cell as it was.", "In our tests the cohesive energies of 22 transition metals missed by 0.4 eV per atom on average, and a compound carries its elements' errors in proportion.", "The states at the Fermi level are averaged over about 0.1 eV.", "Our list of phases has no other structure of this formula, so none was compared."], "structure": {"cell": {"a": 4.373, "c": 4.479}, "sites": [["Zr", "1a", 0, 0, 0], ["Hg", "2e", 0, 0.5, 0.5], ["In", "1c", 0.5, 0.5, 0]], "relaxed_in": "r²SCAN", "before_relaxation": {"source": "a calculated one from the Alexandria database", "space_group": "P4/mmm", "cell": {"a": 4.416, "c": 4.505}, "sites": [["Zr", "1a", 0, 0, 0], ["Hg", "2e", 0, 0.5, 0.5], ["In", "1c", 0.5, 0.5, 0]]}}, "values": {"formation_energy_eV_per_atom": -0.246, "energy_above_hull_meV_per_atom": 0, "cohesive_energy_eV_per_atom": 2.5, "band_gap_eV": 0.0, "states_at_fermi_level_per_eV_per_atom": 0.35, "unenhanced_sommerfeld_coefficient_mJ_per_K2_per_mol_of_atoms": 0.82, "density_g_per_cm3": 11.77, "volume_Å3_per_atom": 21.41, "magnetic_order": "none", "formation_energy_with_spin_orbit_eV_per_atom": -0.292, "band_gap_with_spin_orbit_eV": 0.0, "states_at_fermi_level_with_spin_orbit_per_eV_per_atom": 0.35, "dimensions_of_bonding": 3, "is_polar": false, "nearest_neighbours_Å": {"Hg–Hg": 3.09, "Zr–In": 3.09}, "neighbours": {"Zr": "4 In at 3.09 Å and 8 Hg at 3.13 Å [cuboctahedron]", "Hg": "4 Hg at 3.09 Å, 4 Zr at 3.13 Å and 4 In at 3.13 Å [cuboctahedron]", "In": "4 Zr at 3.09 Å and 8 Hg at 3.13 Å [cuboctahedron]"}, "lowest_mixture_of_other_formulas": [{"formula": "Zr2Hg3In3", "space_group": "Pmmm", "share_of_atoms": 0.667, "formation_energy_eV_per_atom": -0.281, "structure_is_from": "Alexandria"}, {"formula": "ZrHg", "space_group": "P4/mmm", "share_of_atoms": 0.167, "formation_energy_eV_per_atom": -0.245, "structure_is_from": "the Materials Project"}, {"formula": "Hg", "share_of_atoms": 0.167}], "energy_above_that_mixture_meV_per_atom": -18}, "notes_on_the_results": {"notes": ["The formation energy is relative to ω-Zr (lower in r²SCAN than its usual form), solid Hg and tetragonal In.", "The relaxed crystal is itself among the listed phases, one from Alexandria.", "No lower state came from starting with parallel or opposed spins."]}, "run_times": {"relaxation_and_ground_state": ["The learned potential PET-MAD, first guess at the structure, which DFT may not use (4 atoms): 11 s on 4 vCPUs (AMD EPYC).", "Our DFT code, r²SCAN single point, 13 runs: from 5 s (4 atoms, 400 k-points, light settings) to 16 s (8 atoms, 196 k-points, spin-polarised, light settings) on 4 vCPUs (Intel Xeon), summing to 2.3 min.", "Our DFT code, r²SCAN relaxation (4 atoms, 432 k-points, 6 steps): 15 s on 4 vCPUs (Intel Xeon).", "Our DFT code, r²SCAN relaxation (4 atoms, 2,420 k-points, 6 steps): 19 s on 16 vCPUs (Intel Xeon).", "Our DFT code, r²SCAN single point with band energies (4 atoms, 500 k-points, bands at 249 k-points): 31 s on 4 vCPUs (Intel Xeon).", "Our DFT code, r²SCAN single point with density of states (4 atoms, 13×13×13 k-mesh): 31 s on 4 vCPUs (Intel Xeon).", "Our DFT code, r²SCAN+SOC single point with density of states (4 atoms, 13×13×13 k-mesh): 20 s on 16 vCPUs (Intel Xeon).", "Together these used 26 vCPU-minutes."]}}